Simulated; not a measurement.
{"formula": "FeBAs2O6", "space_group": "C2/c", "property": "phonon spectrum", "method": {"name": "harmonic phonons by finite displacements in r²SCAN+U+rVV10", "program": "The DFT code for the forces and phonopy 4.13 for the interpolation, with our own scripts for the force constants and sums", "known_error": "In our tests of r²SCAN on magnetic insulators, mostly with a U, the highest optical frequency at Γ, without any longitudinal shift, was typically 1% from the measured one and at worst 35% (17 crystals), and the entropy, which lacks the spins' part, up to 22% too low (4)."}, "notes": ["The force constants are from frozen waves at 6 distinct wavevectors, on a superlattice that is at least 9 Å across.", "The LO–TO splitting is from Born charges and ε∞ found by perturbation theory with PBEsol+U, on the crystal as relaxed in PBEsol+U, with a U of 3.5 eV on Fe, so the longitudinal modes and the highest frequency are less sure than the rest.", "The optical frequencies at Γ are without the shift of the longitudinal modes.", "The sums over the modes are given whether or not the crystal survives to each temperature, and leave out anharmonicity, thermal expansion and the spins' part.", "An instability between the calculated wavevectors could be missed, as could a weak one to a uniform strain.", "The Debye temperature is that of a Debye spectrum with the same mean frequency, and can lie far from the usual one, which rests on the sound waves.", "The dispersion's lines are in the reciprocal axes of the conventional cell, and run from Γ up to the wave that doubles the primitive cell. A point with * is interpolated, which is least sure for the lowest branches, and can make a real mode imaginary. At ζ = 0 the longitudinal modes have their shift for that direction. On a superlattice under 10 Å across, a low mode with * can be off by half or more, as one was in our test of HfVGe. Here the interpolation may well make the lowest modes too soft.", "Wavevectors q are in the reciprocal axes of the conventional cell.", "The remaining notes are on the crystal's structure and ground state.", "In our tests on oxides, the gap in r²SCAN with a U missed measured ones by 0.5 eV on average, and was about as often too wide as too narrow.", "r²SCAN+U+rVV10 can choose the wrong magnetic order, or give one to a crystal that really has none."], "caution": "Some of these results are doubtful; see the notes after them.", "structure": {"cell": {"a": 13.879, "b": 7.992, "c": 4.903, "beta": 110.89}, "sites": [["Fe", "4e", 0, 0.1146, 0.25], ["B", "4e", 0, 0.8013, 0.25], ["As", "8f", 0.1827, 0.3653, 0.1566], ["O", "8f", 0.0488, 0.2973, 0.0214], ["O", "8f", 0.0742, 0.0918, 0.6798], ["O", "8f", 0.1707, 0.4325, 0.492]], "relaxed_in": "r²SCAN+U+rVV10 (U = 2.5 eV on Fe)", "starting_structure": "a calculated one from the Alexandria database"}, "values": {"has_imaginary_modes": false, "highest_frequency_cm-1": 1019, "optical_frequencies_at_gamma_cm-1": [43, 94, 99, 123, 132, 133, 136, 140, 144, 165, 180, 184, 190, 204, 220, 220, 235, 276, 280, 284, 317, 326, 330, 334, 344, 370, 395, 417, 419, 422, 442, 457, 458, 476, 478, 507, 518, 563, 576, 604, 620, 624, 634, 634, 672, 684, 735, 749, 791, 843, 846, 912, 915, 924, 962, 963, 975], "highest_longitudinal_frequency_at_gamma_cm-1": 1019, "frequencies_at_zone_boundary_cm-1": {"q = (1/2, 1/2, 0)": [27, 36, 40, 56, 73, 94, 96, 113, 136, 137, 151, 169, 170, 177, 178, 189, 217, 220, 229, 234, 264, 281, 292, 310, 316, 320, 347, 384, 387, 394, 410, 420, 434, 436, 449, 458, 478, 501, 519, 522, 560, 584, 609, 613, 624, 630, 638, 676, 689, 728, 790, 808, 838, 850, 910, 928, 960, 962, 963, 982], "q = (1, 0, 0)": [42, 49, 54, 54, 71, 98, 105, 120, 135, 140, 142, 149, 167, 174, 184, 195, 215, 216, 220, 238, 279, 291, 296, 312, 317, 334, 335, 340, 367, 399, 416, 431, 435, 442, 465, 465, 477, 478, 507, 521, 568, 580, 605, 619, 627, 628, 645, 670, 680, 743, 770, 780, 846, 860, 889, 926, 953, 977, 978, 980], "q = (1, 0, 1/2)": [46, 46, 91, 91, 108, 108, 122, 122, 130, 130, 167, 167, 170, 170, 197, 197, 223, 223, 243, 243, 272, 272, 302, 302, 320, 320, 342, 342, 371, 371, 413, 413, 453, 453, 466, 466, 489, 489, 496, 496, 563, 563, 608, 608, 634, 634, 686, 686, 744, 744, 772, 772, 846, 846, 912, 912, 936, 936, 1000, 1000], "q = (1/2, 1/2, 1/2)": [65, 70, 71, 88, 91, 98, 119, 127, 146, 157, 160, 162, 173, 180, 197, 200, 220, 220, 237, 242, 257, 264, 297, 300, 321, 321, 340, 341, 375, 378, 411, 418, 446, 454, 479, 479, 484, 486, 487, 489, 561, 572, 606, 607, 634, 636, 686, 692, 732, 753, 768, 773, 841, 847, 902, 921, 926, 935, 997, 1011], "q = (0, 0, 1/2)": [65, 65, 81, 81, 94, 94, 123, 123, 136, 136, 160, 160, 177, 177, 202, 202, 227, 227, 237, 237, 268, 268, 300, 300, 317, 317, 340, 340, 370, 370, 419, 419, 451, 451, 473, 473, 479, 479, 502, 502, 564, 564, 609, 609, 633, 633, 692, 692, 736, 736, 774, 774, 842, 842, 913, 913, 933, 933, 1006, 1006]}, "dispersion_cm-1": {"(ζ, 0, 0)": {"ζ = 0": [0, 0, 0, 43, 95, 99, 123, 132, 133, 136, 141, 144, 165, 180, 184, 196, 204, 220, 229, 235, 280, 284, 298, 320, 326, 330, 334, 344, 373, 395, 417, 419, 442, 442, 457, 473, 476, 479, 507, 518, 563, 579, 604, 620, 624, 634, 635, 672, 684, 749, 751, 791, 843, 846, 912, 924, 955, 963, 975, 980], "ζ = 1/2*": [23, 26, 34, 47, 82, 105, 108, 126, 133, 141, 142, 146, 168, 177, 184, 196, 208, 218, 225, 236, 279, 290, 295, 315, 322, 333, 334, 341, 369, 396, 417, 425, 439, 442, 460, 470, 477, 479, 507, 520, 565, 579, 604, 620, 625, 630, 641, 671, 682, 747, 759, 787, 844, 851, 902, 926, 953, 969, 976, 982], "ζ = 1": [42, 49, 54, 54, 71, 98, 105, 120, 135, 140, 142, 149, 167, 174, 184, 195, 215, 216, 220, 238, 279, 291, 296, 312, 317, 334, 335, 340, 367, 399, 416, 431, 435, 442, 465, 465, 477, 478, 507, 521, 568, 580, 605, 619, 627, 628, 645, 670, 680, 743, 770, 780, 846, 860, 889, 926, 953, 977, 978, 980]}, "(0, ζ, 0)": {"ζ = 0": [0, 0, 0, 43, 94, 99, 123, 132, 133, 136, 141, 144, 169, 183, 184, 190, 204, 220, 220, 235, 276, 282, 284, 317, 326, 330, 344, 370, 379, 395, 419, 422, 422, 442, 457, 458, 476, 493, 518, 524, 574, 576, 604, 620, 624, 634, 634, 676, 684, 735, 791, 827, 843, 846, 912, 915, 959, 962, 963, 975], "ζ = 1/2*": [31, 33, 50, 55, 73, 85, 96, 114, 135, 143, 151, 167, 172, 173, 178, 189, 216, 221, 229, 235, 264, 280, 292, 313, 315, 320, 346, 385, 387, 395, 409, 421, 434, 437, 448, 458, 478, 502, 516, 524, 560, 584, 611, 612, 623, 633, 636, 677, 687, 729, 789, 808, 841, 857, 895, 942, 948, 963, 973, 978], "ζ = 1": [42, 49, 54, 54, 71, 98, 105, 120, 135, 140, 142, 149, 167, 174, 184, 195, 215, 216, 220, 238, 279, 291, 296, 312, 317, 334, 335, 340, 367, 399, 416, 431, 435, 442, 465, 465, 477, 478, 507, 521, 568, 580, 605, 619, 627, 628, 645, 670, 680, 743, 770, 780, 846, 860, 889, 926, 953, 977, 978, 980]}, "(0, 0, ζ)": {"ζ = 0": [0, 0, 0, 43, 94, 99, 123, 132, 133, 136, 141, 144, 165, 180, 184, 190, 204, 220, 223, 235, 280, 280, 284, 319, 326, 330, 334, 344, 380, 395, 417, 419, 442, 452, 457, 476, 479, 479, 507, 518, 563, 577, 604, 620, 624, 634, 672, 684, 717, 741, 749, 791, 843, 846, 912, 921, 924, 963, 975, 1019], "ζ = 1/4*": [28, 41, 64, 91, 103, 104, 113, 114, 127, 129, 156, 164, 173, 176, 188, 195, 203, 231, 238, 242, 269, 272, 283, 316, 316, 323, 330, 352, 372, 378, 409, 432, 445, 459, 459, 472, 479, 494, 499, 513, 556, 581, 597, 618, 623, 652, 654, 688, 734, 751, 756, 780, 842, 845, 909, 918, 928, 951, 988, 1016], "ζ = 1/2": [65, 65, 81, 81, 94, 94, 123, 123, 136, 136, 160, 160, 177, 177, 202, 202, 227, 227, 237, 237, 268, 268, 300, 300, 317, 317, 340, 340, 370, 370, 419, 419, 451, 451, 473, 473, 479, 479, 502, 502, 564, 564, 609, 609, 633, 633, 692, 692, 736, 736, 774, 774, 842, 842, 913, 913, 933, 933, 1006, 1006]}}, "density_of_states": {"bin_width_cm-1": 100, "percent_of_modes": [9, 18, 12, 12, 14, 6, 10, 6, 4, 9, 1]}, "mean_frequency_cm-1": 435, "mean_frequency_by_element_cm-1": {"Fe": 235, "B": 808, "As": 229, "O": 476}, "debye_temperature_of_the_mean_frequency_K": 835, "widest_gap_cm-1": 29, "branch_groups": [{"branches": 40, "range_cm-1": [0, 525], "kinetic_energy_percent": {"O": 54, "As": 29, "Fe": 15}}, {"branches": 2, "range_cm-1": [554, 587], "kinetic_energy_percent": {"O": 92}}, {"branches": 10, "range_cm-1": [595, 827], "kinetic_energy_percent": {"O": 90}}, {"branches": 2, "range_cm-1": [838, 860], "kinetic_energy_percent": {"O": 96}}, {"branches": 6, "range_cm-1": [889, 1019], "kinetic_energy_percent": {"B": 72, "O": 26}}], "zero_point_energy_meV_per_atom": 81.0, "vibrational_free_energy_meV_per_atom": {"50 K": 81, "100 K": 79, "200 K": 70, "298 K": 55, "600 K": -25, "1000 K": -184}, "vibrational_entropy_J_per_K_mol_atoms": {"50 K": 1.8, "100 K": 5.1, "200 K": 12.0, "298 K": 18.1, "600 K": 32.0, "1000 K": 43.9}, "isochoric_heat_capacity_J_per_K_mol_atoms": {"50 K": 3.0, "100 K": 7.0, "200 K": 13.2, "298 K": 17.2, "600 K": 22.2, "1000 K": 23.9}, "isochoric_specific_heat_at_298_K_J_per_g_K": 0.55, "mean_on_site_force_constant_N_per_m": {"Fe": 247, "B": 460, "As": 369, "O": 266}, "rms_displacement_along_one_axis_at_298_K_Å": null, "rms_displacement_along_one_axis_at_0_K_Å": {"Fe": 0.045, "B": 0.055, "As": 0.043, "O": 0.06}, "rms_displacement_by_axis_at_298_K_Å": null}, "ground_state": {"method": "r²SCAN+U+rVV10", "program": "dft", "energy_above_hull_meV_per_atom": 139, "magnetic_order": "antiferromagnetic"}, "notes_on_the_results": {"notes": ["The zone's boundary is listed only where a wave doubles the cell. The softest mode there has 42% of its kinetic energy on O, 30% on As and 24% on Fe. O moves furthest.", "In the interpolation, a few waves near zero frequency give 27% of the atoms' mass-weighted mean square displacement when warm. So the displacements at 298 K are unsettled and may be far off, and those at 0 K and the sums at 50 to 200 K are less sure than the rest.", "The forces are those of its calculated antiferromagnetic order at 0 K.", "The displacements at 0 K are rough, since they rest on long waves that slide layers, chains or molecules past one another."]}, "run_times": {"this_property": ["r²SCAN+U+rVV10 single point, 141 runs (spin-polarised): from 15 s (20 atoms, 96 k-points) to 98 s (40 atoms, 48 k-points) on 16 vCPUs, summing to 1.9 h.", "PBEsol+U single point (20 atoms, 45 k-points, spin-polarised): 25 s on 4 vCPUs (Intel Xeon).", "PBEsol+U relaxation, 2 runs (20 atoms, spin-polarised): 20 s (144 k-points, 2 steps) and 28 s (45 k-points, 10 steps) on 16 vCPUs.", "PBEsol+U single point with band energies, 3 runs (20 atoms, 144 k-points, spin-polarised): from 21 s (bands at 25 k-points) to 33 s (bands at 87 k-points) on 16 vCPUs (AMD EPYC), summing to 78 s.", "PBEsol+U DFPT permittivity and Born charges with their ground state (20 atoms, 60 k-points, further k-points of its own for the field's response, spin-polarised): 44 s on 16 vCPUs (AMD EPYC).", "phonopy, phonon spectrum and thermal properties from given force constants (20 atoms): 9 s on 4 vCPUs (AMD EPYC).", "phonopy, phonon density of states from given force constants (20 atoms): 6 s on 4 vCPUs (AMD EPYC).", "phonopy, phonon dispersion from given force constants (20 atoms): 1 s on 4 vCPUs (AMD EPYC).", "Together these used 32 vCPU-hours."]}}